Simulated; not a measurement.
{"material": "Pnma ZrGe(001) on Im-3m Cs(110)", "family": "joints between two conductors", "design": {"substrate": "Cs", "film": "ZrGe", "fit": 1}, "method": "One abrupt interface between two stoichiometric slabs in vacuum, at 0 K, with the film strained to the substrate. Indices are on the axes of each space group's standard setting. Each crystal was relaxed beforehand in r²SCAN+rVV10 in VASP. The learned potential PET-MAD ranked its faces and endings, and with D3 chose the arrangement, and but for magnetic metals and some other magnets set the film's thinning and inner displacements and each slab's far face, which DFT holds as they are. r²SCAN+rVV10 in our DFT code (PAW, 480 eV, dipole correction) relaxed up to 6 Å on each side of the interface, and the same atoms of each slab alone, for up to three pairs of endings. The values are those of the pair with the highest work of separation less the cost of its two cuts, which is the potential's less what the bare slabs gain in DFT.", "check_against_measurements": {"summary": "The works were compared with published values for 30 pairs. The 6 pairs of solid elements, whose values rest on estimated surface energies, were 0.27 J/m² off (root mean square), but the 24 of a metal on a carbide, nitride or boride, mostly measured as liquid drops and then raised by 28% (the median by which the solid metals' calculated surface energies exceed their liquids' measured surface tensions), were 1.3 J/m² too high on average, and their differences hardly beat predicting none (1.15 against 1.26 J/m²). The work functions of 41 faces, nearly all of elements, were 0.31 eV off, and 0.11 eV too low on average. Works between other compounds, and the distance, are unchecked. About a fifth of the library was added after this comparison: most of its magnets, ordered alloys and semimetals, every crystal of over 24 atoms, and those with Pr, Nd or a noble gas.", "properties": {"work of separation": {"bar": "missed, with an error in a change of 1.18 J/m², against a bar of 0.45 and 1.44 for predicting no change", "least_change_taken_as_resolved": "1.45 J/m²"}, "contact potential": {"bar": "missed, with an error in a change of 0.41 eV, against a bar of 0.30 and 0.82 for predicting no change", "least_change_taken_as_resolved": "0.45 eV"}}}, "warnings": ["Nothing tests how far the two crystals would react in time, or whether this interface could be grown. Other faces, endings or oxygen contents can give very different values."], "caution": "Some of these results are doubtful; see the notes after them.", "substrate": {"formula": "Cs", "space_group": "Im-3m", "lattice_lengths_A": [6.161, 6.161, 6.161], "face": "(110)", "cells_in_the_ending": 1, "outer_planes_before_relaxing": "Cs, Cs at 4.4 Å", "bare_work_function_eV": 2.14}, "film": {"formula": "ZrGe", "space_group": "Pnma", "lattice_lengths_A": [7.081, 3.903, 5.399], "face": "(001)", "cells_in_the_ending": 1, "outer_planes_before_relaxing": "ZrGe, ZrGe at 1.2 Å, ZrGe at 2.8 Å", "on_the_relaxed_bare_face": "each element's outermost atom lies at a depth of 0.0 Å for Ge and 0.1 Å for Zr", "note": "The lattice lengths are the unstrained crystal's, and the bare levels the strained film's.", "bare_work_function_eV": 3.82}, "fit": "6 cells of ZrGe(001) on 6 of Cs(110), with [1-20] along [1-13], in 161.0 Å² and 138 atoms; the film is strained by +1.7% and −4.5% in the plane and +0.7% along its normal", "values": {"work_of_separation_J_per_m2": 0.78, "shortest_distance_across_A": 3.5, "contact_potential_eV": 1.68}, "standard_errors": {}, "definitions": {"work_of_separation_J_per_m2": "The energy to part the interface into two relaxed slabs, with the film still strained.", "shortest_distance_across_A": "The shortest distance between an atom of the substrate and one of the film.", "contact_potential_eV": "The film's work function less the substrate's, on the bare faces that join."}, "search": ["the learned potential PET-MAD, with D3's dispersion, relaxed 32 placings, and has a work of separation of 0.69 J/m² for this one", "ZrGe ends, before relaxing and in one cell of its face, in ZrGe, ZrGe at 1.2 Å, ZrGe at 2.8 Å"], "other_endings": [], "bonding": "shortest distance across 3.50 Å (Zr–Cs, the film's atom first); contacts within 1.17 times their covalent radii and 0.7 Å of both atoms' shortest: Zr–Cs 5.6 per nm² at 3.50–4.31 Å, Ge–Cs 10.6 per nm² at 3.50–4.13 Å", "structure": {"cell_A": [[1.778, 10.06, 0.0], [-16.006, 0.0, 0.0], [0.0, 0.0, 38.4]], "symbols": "Cs Cs Cs Cs Cs Cs Cs Cs Cs Cs Cs Cs Cs Cs Cs Cs Cs Cs Zr Ge Ge Zr Zr Ge Ge Zr Zr Ge Ge Zr Zr Ge Ge Zr Zr Ge Ge Zr Zr Ge Ge Zr Zr Ge Ge Zr Zr Ge Ge Zr Zr Ge Ge Zr Zr Ge Ge Zr Zr Ge Ge Zr Zr Ge Ge Zr Zr Ge Ge Zr Zr Ge Ge Zr Zr Ge Ge Zr Zr Ge Ge Zr Zr Ge Ge Zr Zr Ge Ge Zr Zr Ge Ge Zr Zr Ge Ge Zr Zr Ge Ge Zr Zr Ge Ge Zr Zr Ge Ge Zr Zr Ge Ge Zr Zr Ge Ge Zr Zr Ge Ge Zr Zr Ge Ge Zr Zr Ge Ge Zr Zr Ge Ge Zr Zr Ge Ge Zr", "substrate_atoms": 18, "positions_from_the_learned_potential_A": [[-8.89, 10.06, 7.33], [-8.89, 2.52, 11.68], [-8.8, 9.85, 15.88], [-12.45, 5.03, 7.33], [-10.67, 7.55, 11.68], [-10.33, 5.67, 16.51], [-3.56, 10.06, 7.33], [-3.56, 2.52, 11.68], [-2.95, 8.61, 16.04], [-7.11, 5.03, 7.33], [-5.34, 7.55, 11.68], [-6.83, 2.54, 16.17], [-14.23, 10.06, 7.33], [-14.23, 2.52, 11.68], [-15.17, 0.58, 16.59], [-1.78, 5.03, 7.33], [0.0, 7.55, 11.68], [-1.23, 4.47, 16.37], [-7.16, 1.76, 30.98], [-9.74, 2.54, 31.07], [-6.63, 4.32, 30.43], [-4.04, 3.52, 29.83], [-8.92, 3.03, 28.42], [-6.23, 2.3, 28.37], [-3.29, 3.96, 27.23], [-5.98, 4.7, 27.14], [-7.03, 1.84, 25.73], [-9.7, 2.58, 25.61], [-6.74, 4.26, 24.54], [-4.06, 3.52, 24.42], [-8.95, 3.05, 23.0], [-6.26, 2.3, 22.9], [-3.27, 3.95, 21.8], [-5.95, 4.74, 21.77], [-7.04, 1.92, 20.3], [-9.5, 2.83, 19.48], [-6.71, 4.42, 19.1], [-4.14, 3.5, 19.23], [-15.16, 1.76, 30.98], [-1.74, 2.54, 31.07], [-14.64, 4.32, 30.43], [-12.04, 3.52, 29.83], [-0.91, 3.03, 28.42], [-14.24, 2.3, 28.37], [-11.29, 3.96, 27.23], [-13.99, 4.7, 27.14], [-15.03, 1.84, 25.73], [-1.7, 2.58, 25.61], [-14.74, 4.26, 24.54], [-12.06, 3.52, 24.42], [-0.94, 2.98, 22.98], [-14.23, 2.27, 22.92], [-11.25, 3.99, 21.79], [-13.96, 4.69, 21.68], [-14.95, 1.76, 20.34], [-1.54, 2.53, 19.7], [-14.78, 4.1, 18.95], [-12.15, 3.42, 19.18], [-9.23, 5.11, 30.98], [-11.82, 5.89, 31.07], [-8.71, 7.68, 30.43], [-6.12, 6.87, 29.83], [-10.99, 6.38, 28.42], [-8.31, 5.65, 28.37], [-5.36, 7.31, 27.23], [-8.06, 8.05, 27.14], [-9.1, 5.2, 25.73], [-11.78, 5.93, 25.61], [-8.81, 7.61, 24.54], [-6.14, 6.87, 24.42], [-11.03, 6.39, 22.99], [-8.33, 5.66, 22.93], [-5.34, 7.39, 21.77], [-8.03, 8.1, 21.78], [-9.06, 5.3, 20.34], [-11.72, 6.01, 19.8], [-8.71, 7.68, 19.09], [-6.03, 7.05, 19.16], [-1.23, 5.11, 30.98], [-3.82, 5.89, 31.07], [-0.71, 7.68, 30.43], [-14.12, 6.87, 29.83], [-2.99, 6.38, 28.42], [-0.31, 5.65, 28.37], [-13.37, 7.31, 27.23], [-0.06, 8.05, 27.14], [-1.1, 5.2, 25.73], [-3.77, 5.93, 25.61], [-0.81, 7.61, 24.54], [-14.14, 6.87, 24.42], [-3.03, 6.36, 22.99], [-0.32, 5.62, 22.94], [-13.37, 7.31, 21.77], [-0.07, 8.02, 21.67], [-1.04, 5.09, 20.37], [-3.37, 6.11, 19.3], [-1.0, 7.43, 18.91], [-14.34, 6.71, 19.16], [-11.3, 8.47, 30.98], [-13.89, 9.24, 31.07], [-12.56, 0.97, 30.43], [-9.97, 0.17, 29.83], [-13.07, 9.74, 28.42], [-10.38, 9.01, 28.37], [-9.22, 0.61, 27.23], [-11.91, 1.35, 27.14], [-11.18, 8.55, 25.73], [-13.85, 9.29, 25.61], [-12.67, 0.9, 24.54], [-9.99, 0.16, 24.42], [-13.11, 9.72, 22.98], [-10.41, 9.01, 22.9], [-9.12, 0.64, 21.8], [-11.84, 1.37, 21.7], [-11.12, 8.56, 20.29], [-13.8, 9.24, 19.87], [-12.56, 0.82, 19.0], [-9.82, 0.18, 19.24], [-3.3, 8.47, 30.98], [-5.89, 9.24, 31.07], [-4.56, 0.97, 30.43], [-1.97, 0.17, 29.83], [-5.06, 9.74, 28.42], [-2.38, 9.01, 28.37], [-1.22, 0.61, 27.23], [-3.91, 1.35, 27.14], [-3.17, 8.55, 25.73], [-5.85, 9.29, 25.61], [-4.66, 0.9, 24.54], [-1.99, 0.16, 24.42], [-5.09, 9.74, 23.06], [-2.4, 8.98, 22.91], [-1.23, 0.58, 21.78], [-3.93, 1.33, 21.65], [-3.23, 8.6, 20.3], [-5.35, 9.69, 18.64], [-4.83, 0.9, 18.86], [-0.44, 10.04, 19.2]], "relaxed_positions_A": [[-8.89, 10.06, 7.33], [-8.89, 2.52, 11.68], [-8.58, 9.59, 15.79], [-12.45, 5.03, 7.33], [-10.67, 7.55, 11.68], [-10.24, 5.54, 16.56], [-3.56, 10.06, 7.33], [-3.56, 2.52, 11.68], [-2.94, 8.66, 15.99], [-7.11, 5.03, 7.33], [-5.34, 7.55, 11.68], [-6.64, 2.67, 16.15], [-14.23, 10.06, 7.33], [-14.23, 2.52, 11.68], [-15.05, 0.27, 16.45], [-1.78, 5.03, 7.33], [0.0, 7.55, 11.68], [-1.03, 4.38, 16.31], [-7.15, 1.78, 31.0], [-9.74, 2.55, 31.1], [-6.63, 4.34, 30.46], [-4.04, 3.54, 29.86], [-8.92, 3.04, 28.45], [-6.23, 2.32, 28.4], [-3.29, 3.98, 27.26], [-5.98, 4.72, 27.17], [-7.02, 1.86, 25.76], [-9.7, 2.6, 25.64], [-6.74, 4.27, 24.56], [-4.06, 3.53, 24.45], [-8.98, 3.06, 23.03], [-6.29, 2.31, 22.92], [-3.28, 3.97, 21.82], [-5.93, 4.76, 21.83], [-7.05, 1.95, 20.3], [-9.7, 2.7, 20.06], [-6.66, 4.45, 19.19], [-4.08, 3.64, 19.24], [-15.16, 1.78, 31.0], [-1.74, 2.55, 31.1], [-14.64, 4.34, 30.46], [-12.04, 3.54, 29.86], [-0.91, 3.04, 28.45], [-14.24, 2.32, 28.4], [-11.29, 3.98, 27.26], [-13.99, 4.72, 27.17], [-15.03, 1.86, 25.76], [-1.7, 2.6, 25.64], [-14.74, 4.27, 24.56], [-12.06, 3.53, 24.45], [-0.97, 2.99, 23.0], [-14.27, 2.28, 22.94], [-11.3, 4.0, 21.82], [-13.98, 4.7, 21.7], [-14.98, 1.78, 20.36], [-1.61, 2.55, 19.91], [-14.84, 4.12, 19.03], [-12.24, 3.41, 19.18], [-9.23, 5.13, 31.0], [-11.82, 5.91, 31.1], [-8.71, 7.69, 30.46], [-6.12, 6.89, 29.86], [-10.99, 6.4, 28.45], [-8.31, 5.67, 28.4], [-5.36, 7.33, 27.26], [-8.06, 8.07, 27.17], [-9.1, 5.21, 25.76], [-11.78, 5.95, 25.64], [-8.81, 7.62, 24.56], [-6.14, 6.89, 24.45], [-11.05, 6.4, 23.0], [-8.33, 5.67, 22.95], [-5.31, 7.4, 21.76], [-8.02, 8.12, 21.79], [-9.03, 5.29, 20.37], [-11.72, 5.95, 19.86], [-8.65, 7.67, 19.14], [-5.93, 7.07, 19.14], [-1.23, 5.13, 31.0], [-3.82, 5.91, 31.1], [-0.7, 7.69, 30.46], [-14.12, 6.89, 29.86], [-2.99, 6.4, 28.45], [-0.31, 5.67, 28.4], [-13.37, 7.33, 27.26], [-0.06, 8.07, 27.17], [-1.1, 5.21, 25.76], [-3.77, 5.95, 25.64], [-0.81, 7.62, 24.56], [-14.14, 6.89, 24.45], [-3.05, 6.35, 23.05], [-0.34, 5.61, 22.95], [-13.4, 7.32, 21.79], [-0.11, 8.01, 21.67], [-1.1, 5.15, 20.35], [-3.26, 6.18, 18.75], [-0.98, 7.47, 18.9], [-14.31, 6.72, 19.16], [-11.3, 8.48, 31.0], [-13.89, 9.26, 31.1], [-12.56, 0.98, 30.46], [-9.97, 0.18, 29.86], [-13.07, 9.75, 28.45], [-10.38, 9.02, 28.4], [-9.22, 0.62, 27.26], [-11.91, 1.36, 27.17], [-11.17, 8.56, 25.76], [-13.85, 9.3, 25.64], [-12.67, 0.92, 24.56], [-9.99, 0.18, 24.45], [-13.13, 9.72, 22.98], [-10.42, 9.01, 22.92], [-9.18, 0.66, 21.81], [-11.9, 1.38, 21.72], [-11.12, 8.54, 20.31], [-13.82, 9.26, 19.85], [-12.63, 0.8, 19.0], [-9.9, 0.17, 19.2], [-3.3, 8.48, 31.0], [-5.89, 9.26, 31.1], [-4.56, 0.98, 30.46], [-1.97, 0.18, 29.86], [-5.06, 9.75, 28.45], [-2.38, 9.02, 28.4], [-1.21, 0.62, 27.26], [-3.91, 1.36, 27.17], [-3.17, 8.56, 25.76], [-5.85, 9.3, 25.64], [-4.66, 0.92, 24.56], [-1.99, 0.18, 24.45], [-5.14, 9.75, 23.06], [-2.46, 8.97, 22.9], [-1.26, 0.57, 21.81], [-3.95, 1.33, 21.71], [-3.24, 8.57, 20.24], [-5.4, 9.76, 18.62], [-4.81, 0.96, 18.94], [-0.44, 10.09, 19.2]], "largest_force_eV_per_A": 0.07}, "notes_on_the_results": {"warnings": ["The joined cell has rearranged, moving an atom of Cs in Cs by 2.4 Å and an atom of Ge in ZrGe by 1.7 Å, and another search could end elsewhere."]}, "run_times": ["structure search with the learned potential PET-MAD and D3 (138 atoms): 190 s on 16 vCPUs (AMD EPYC).", "r²SCAN+rVV10 relaxation of a slab in our DFT code, 3 runs (18 to 138 atoms): 32 to 4,377 s each on 16 vCPUs (AMD EPYC, Intel Xeon).", "r²SCAN+rVV10 single point of a slab in our DFT code (138 atoms): 988 s on 60 vCPUs (Intel Xeon).", "r²SCAN+rVV10 single point of a slab in our DFT code (18 atoms): 46 s on 16 vCPUs (AMD EPYC).", "r²SCAN+rVV10 relaxation of a slab in our DFT code (120 atoms): 437 s on 16 vCPUs (Intel Xeon).", "r²SCAN+rVV10 single point of a slab in our DFT code (120 atoms): 374 s on 16 vCPUs (Intel Xeon).", "a step, with no result as it stopped with an error, 2 runs: 493 to 644 s each on 16 vCPUs (Intel Xeon)."]}